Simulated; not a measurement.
{"formula": "Eu2O3", "space_group": "C2/m", "property": "effective masses", "method": {"name": "r²SCAN without spin–orbit coupling or phonons, as the bare bands' conductivity masses, averaged over each edge's carriers at 300 K", "program": "The DFT code and BoltzTraP2 26.3.1", "known_error": "Our tests don't cover masses that fail their checks, or that are from a gap under 0.1 eV."}, "notes": ["Carrier masses, by BoltzTraP2 on the DFT code's bands in r²SCAN without spin–orbit coupling, whose gap is 0.08 eV. They are averaged over the carriers in all of a band edge's valleys at 300 K, with one relaxation time. Below, k is in the reciprocal axes of the conventional cell. The figures in these notes are only a guide, and aren't given as values.", "The remaining notes are on the crystal's structure and ground state.", "A real form can lie above another if it is made at high pressure or temperature. DFT can also misrank two forms, as r²SCAN puts rutile above anatase, and hcp Co above bcc.", "r²SCAN puts Eu's filled 4f levels too high, which narrows the gap of a compound of divalent Eu or closes it, and its volume can be 5% too small. It also binds trivalent Eu too weakly, by about 0.6 eV for each Eu atom beyond its usual error, in our test against measurement.", "Beside the open 4f shell of trivalent Ce, Eu or Yb, the gap in r²SCAN usually opens at the 4f levels, and was 4 to 8 times too narrow in our tests on five oxides.", "r²SCAN can choose the wrong magnetic order, or give one to a crystal that really has none."], "caution": "Some of these results are doubtful; see the notes after them.", "values": {"electron_mass_mₑ": null, "hole_mass_mₑ": null}, "structure": {"cell": {"a": 13.88, "b": 3.648, "c": 8.786, "beta": 99.49}, "sites": [["Eu", "4i", 0.1371, 0, 0.4911], ["Eu", "4i", 0.186, 0, 0.1356], ["Eu", "4i", 0.4656, 0, 0.1902], ["O", "2a", 0, 0, 0], ["O", "4i", 0.0256, 0, 0.6571], ["O", "4i", 0.2983, 0, 0.3696], ["O", "4i", 0.3251, 0, 0.0252], ["O", "4i", 0.3704, 0, 0.7107]], "relaxed_in": "r²SCAN", "starting_structure": "a calculated one from the Materials Project"}, "ground_state": {"method": "r²SCAN", "program": "dft", "energy_above_hull_meV_per_atom": 28, "magnetic_order": "ferromagnetic"}, "notes_on_the_results": {"notes": ["Electrons, whose edge lies at the zone-boundary point k = (0.5, 0.5, 0): 21.5 mₑ at 14° from the normal to the ab plane, 36.3 along b and 36.4 at 14° from a, with a harmonic mean of 29.5. Their density-of-states mass, that of one band with both spins which would hold as many carriers as all their valleys do, is 13.7 mₑ. At the edge's own wavevector, the next band of its spin lies 0.15 eV higher. Among the states within 0.1 eV of the edge, that vertical distance falls to about 0.01 eV. The other spin's edge lies about 3.57 eV higher.", "Holes, whose edge lies at Γ: 1.77 mₑ at 3° from the normal to the ab plane, 4.40 along b and 10.5 at 3° from a, with a harmonic mean of 3.38. Their density-of-states mass, that of one band with both spins which would hold as many carriers as all their valleys do, is 2.58 mₑ. At the edge's own wavevector, the next band of its spin lies 0.12 eV lower. Among the states within 0.1 eV of the edge, that vertical distance falls to zero. The other spin's edge lies about 1.06 eV lower.", "With a gap under 0.1 eV the masses are unsure, since a slight error in the levels could close it, or change a light mass greatly.", "The remaining notes are on the crystal's structure and ground state.", "The crystal lies 28 meV per atom above another structure of this formula, a measured one (COD 2300536) in space group Ia-3.", "Its Eu has a moment of about 6 μB, which marks it as trivalent, or nearly so. The real trivalent ion has no moment in its ground state, since its orbital moment, which is left out here, cancels its spin. r²SCAN also puts its one empty majority-spin 4f level at or just above the Fermi level, which closes any real gap or makes it far too narrow."]}, "run_times": {"this_property": ["r²SCAN single point with band energies, 7 runs (15 atoms, 432 k-points, spin-polarised): from 42 s (bands at 160 k-points) to 58 s (bands at 305 k-points) on 16 vCPUs (AMD EPYC), summing to 5.4 min.", "BoltzTraP2, band interpolation and Boltzmann transport (15 atoms, 12 bands, 603 irreducible k-points): 9 s on 4 vCPUs (Intel Xeon).", "Together these used 88 vCPU-minutes."]}}